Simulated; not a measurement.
{"formula": "BiOCl", "space_group": "P4/nmm", "property": "point defect", "of": {"defect": "F on O's site"}, "method": {"name": "r²SCAN+rVV10 supercell at one k-point, searched from several starting structures in PBEsol, corrected for its size, and set against HSE06's band edges", "program": "VASP 6.6.1, with our DFT code for the band edges and the permittivity, and pydefect 0.10.1 for the correction"}, "notes": ["Charges from +1 to −3 were calculated, in a supercell of 48 atoms whose images lie 10.7 Å apart. There, at one mean-value k-point, away from Γ, VASP relaxed 23 defect structures with PBEsol, and then, with r²SCAN+rVV10, the best at each charge that the defect held. A relaxation stops, often at its first step in the second functional, once it is predicted to gain under 4 meV more in the first or 8 meV in the second, and that gain is counted. One that runs out of steps may have up to 50 meV left. The size correction (after Kumagai and Oba) uses a static permittivity of 12 to 59 by axis.", "Only the nearest neighbours are listed, so longer bonds may be left out. In such a compound of Bi, HSE06's gap may be too wide as well as too narrow, and the levels' depths err with it. The edges' error also passes into the formation energies of charged states, and of those with a shallow or localised carrier.", "The remaining notes are on the crystal's structure and ground state.", "Without spin–orbit coupling, a wide gap in r²SCAN+rVV10 of an oxide of Bi is typically within about 10% of the measured edge of absorption.", "With spin–orbit coupling a gap in r²SCAN+rVV10 is usually too narrow, so it needn't be nearer the real one than the gap without."], "caution": "Some of these results are doubtful; see the notes after them.", "structure": {"origin_choice": 2, "cell": {"a": 3.887, "c": 7.377}, "sites": [["Bi", "2c", 0.25, 0.25, 0.17], ["O", "2a", 0.75, 0.25, 0], ["Cl", "2c", 0.25, 0.25, 0.6492]], "relaxed_in": "r²SCAN+rVV10", "starting_structure": "a measured one from the Crystallography Open Database"}, "values": {"host_band_gap_eV": 3.58, "stable_charges": [1, 0], "transition_levels": [{"charges": "+1/0", "above_valence_band_eV": 3.58, "below_conduction_band_eV": 0.0, "kind": "shallow donor"}], "formation_energy_with_fermi_level_at_valence_band_top_eV": {"+1": -2.53, "0": 1.04, "-1": 5.16}, "formation_energy_with_fermi_level_in_mid_gap_eV": -0.74, "growth_for_these_energies": {"favours_the_defect": "most", "chemical_potentials_from_elements_at_0_K_eV": {"F": -3.56, "O": -2.87}, "in_equilibrium_with": ["elemental Bi", "solid BiCl₃ from our own calculations", "solid BiF₃ from the Materials Project"]}}, "ground_state": {"method": "r²SCAN+rVV10", "program": "our DFT code", "energy_above_hull_meV_per_atom": 0, "magnetic_order": "none"}, "notes_on_the_results": {"notes": ["Aligned by the mean electrostatic potential, HSE06's valence-band top lies 0.43 eV below r²SCAN+rVV10's, and its conduction-band bottom 0.18 eV above r²SCAN+rVV10's, whose gap is 2.96 eV with the supercell's settings. These values leave out spin–orbit coupling, which narrows the ground state's gap by 0.33 eV. Unless it is said below, a deep level stays put while those edges move, so its depth changes by that edge's shift.", "The level (+1/0) is shallow: no deeper state of its electron was found by a search that began in PBEsol, and a hydrogen-like model with a calculated band mass of 0.36 free-electron masses binds it by under 0.01 eV. No negative state was found to be stable in the gap (though the crossing (+1/−1) lies only 0.26 eV inside the conduction band).", "At a charge of +1, it has 4 Bi at 2.45 Å and 4 O at 2.72 Å, where O had 4 Bi at 2.31 Å and 4 O at 2.75 Å.", "At a charge of −1 it or the atoms near it can rearrange, but the best such structure that was found misses being stable by 0.53 eV where it comes nearest: it has 3 Bi at 2.25 to 2.68 Å and 4 O at 2.72 to 2.86 Å, where O had 4 Bi at 2.31 Å and 4 O at 2.75 Å (of which 1 Bi is now 2.83 Å away), and lies 0.9 Å off the site.", "With the Fermi level at the valence-band top, the formation energy is 9.61 eV at a charge of −2 and 13.52 eV at −3. By these runs those charges are never stable, and in a larger cell the defect may not keep them.", "Cl₂, F₂ and O₂ are taken as no richer than at 1000 K and 1 bar, and all else is at 0 K. With the Fermi level less than 2.53 eV above the valence-band top its energy is below zero, so it would form until it had pushed the Fermi level back."], "on_the_method": {"known_error": "Twenty donors' levels were 0.15 eV from measured ones on average, but the seven deeper than 0.1 eV were 0.4 off and the worst 1.4; formation energies were 0.5 eV off for Schottky and Frenkel pairs, nearly all in halides, and a like calculation of neutral oxygen vacancies was 0.8 eV off."}}, "run_times": {"this_property": ["Our DFT code, r²SCAN single point, 2 runs (6 atoms): 3 s (72 k-points) and 6 s (384 k-points) on 4 vCPUs (AMD EPYC).", "Our DFT code, r²SCAN single point with band energies, 4 runs (6 atoms, 72 k-points): from 4 s (bands at 10 k-points) to 7 s (bands at 51 k-points) on 4 vCPUs (AMD EPYC), summing to 22 s.", "Our DFT code, HSE06 single point with band energies (6 atoms, 75 k-points, bands at 4 k-points): 16 s on 16 vCPUs (AMD EPYC).", "Our DFT code, r²SCAN single point with band energies (6 atoms, 216 k-points, bands at 4 k-points): 6 s on 4 vCPUs (AMD EPYC).", "Our DFT code, r²SCAN DFPT Γ-point phonons, permittivity and Born charges with their ground state (6 atoms, 72 k-points, further k-points of its own for the field's response): 26 s on 4 vCPUs (AMD EPYC).", "Our DFT code, r²SCAN DFPT Γ-point phonons with their ground state (6 atoms, 300 k-points): 18 s on 16 vCPUs (AMD EPYC).", "pydefect, finite-size charge corrections, 27 runs: 1 to 4 s each on 4 vCPUs (AMD EPYC), summing to 65 s.", "Its runs, timed or not, include those on the perfect crystal, and any on an element, but not those behind its hull of competing phases."]}}